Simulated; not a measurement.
{"formula": "Ag3Ga2Al", "space_group": "Pmmn", "property": "optical response and colour of a metal", "method": {"name": "r²SCAN", "program": "dft", "known_error": "In our tests on 21 metals, its reflectance near 633 nm missed the measured one by 4 percentage points in the median, but by 19 to 28 in copper, TiN and AuAl₂, and in an earlier test by 38 in VN."}, "notes": ["The spectrum is that of independent particles, without local fields or spin–orbit coupling. The free electrons' damping isn't calculated, but taken as 0.1 eV. The transitions between bands are smeared by 0.1 eV, and their lifetimes, which would smooth peaks and dips, are left out.", "A reflectance is a flat surface's at normal incidence, and the colour is that of its mirror reflection in daylight. They and ε are means over polarisations. The film is free-standing and has that mean ε, and the sunlight is AM1.5G. The sphere is far smaller than the wavelength, and a value for a range is a mean over photon energy. The dip is the lowest clear local minimum from 390 to 750 nm, and its place is only rough.", "r²SCAN puts the filled d bands of Ag too high, so any transitions from them begin too low, in a true metal by some tenths of an eV.", "The lowest plasmon is taken as the first energy at which ε₁ rises through zero with an ε₂ under 2, or under 5 if that zero is sharp. The strongest peak of energy loss can lie far higher. Over 8 eV ε₁ often grazes zero, so the plasmon can be many eV wide, and another zero could have counted. Its energy hasn't been tested against measurement."], "values": {"unscreened_plasma_energy_of_free_electrons_eV": 6.33, "least_unscreened_plasma_energy_over_polarisations_eV": 5.69, "polarisation_of_plasmon_and_onset": "along a", "lowest_plasmon_eV": 10.96, "interband_onset_eV": null, "reflectance_percent": {"450 nm": 75, "550 nm": 73, "633 nm": 74, "650 nm": 75}, "permittivity_at_633_nm": {"ε1": -24, "ε2": 26}, "dip_in_reflectance": {"wavelength_nm": 570, "reflectance_percent": 73}, "interband_ε2": {"0.5 eV": 91, "0.75 eV": 59, "1 eV": 56, "1.25 eV": 55, "1.5 eV": 42, "2 eV": 24, "3 eV": 13, "5 eV": 3.2}, "plasmonic_quality_−ε1/ε2_at_633_nm": 0.94, "colour_CIELAB": {"L*": 89, "a*": 1, "b*": -1, "C*": 2}, "sunlight_absorbed_by_an_opaque_piece_percent": 23, "daylight_through_a_10_nm_film_percent": 16, "width_of_hyperbolic_range_eV": 0.0, "absorption_of_a_small_sphere_in_water_um2_per_um3": {"400 to 700 nm": 8.2, "700 to 1350 nm": 2.7}, "mean_interband_ε2_from_800_to_2500_nm": 58}, "structure": {"origin_choice": 2, "cell": {"a": 4.779, "b": 8.752, "c": 4.796}, "sites": [["Ag", "2a", 0.25, 0.25, 0.1138], ["Ag", "4e", 0.25, 0.5871, 0.0949], ["Ga", "4e", 0.25, 0.0805, 0.5984], ["Al", "2b", 0.25, 0.75, 0.5886]], "relaxed_in": "r²SCAN", "starting_structure": "a calculated one from the Alexandria database"}, "ground_state": {"method": "r²SCAN", "program": "dft", "energy_above_hull_meV_per_atom": 48, "magnetic_order": "none"}, "notes_on_the_results": {"notes": ["The free electrons' plasma energy is 6.33 eV (6.7 along a, 6.6 along b and 5.7 along c). The plasmon is given for light polarised along a, where the crystal conducts best. With the transitions between bands, the lowest plasmon lies at 10.96 eV, where that polarisation's ε₁ rises through zero and ε₂, with the free electrons' part, is 1.3.", "For light polarised along a, the ε₂ of the transitions between bands is already over 1 at 0.3 eV, the lowest energy that is looked at, so no onset is given. A clear window, in which it stays under 1 just above the plasmon, is looked for only where the plasmon lies under 5 eV.", "At 633 nm, by axis, ε is −32 + 23i along a, −36 + 34i along b and −4.9 + 21i along c. Depending on the polarisation, it reflects 83% along a, 81% along b and 59% along c, a contrast of 23 points by the unrounded values.", "The absorption of a small sphere of it in water has no strong, clear peak between 0.5 and 5 eV, but rises to 190 μm² per μm³ by 5 eV. The sphere's plasmon needs ε₁ near −3.5 and a small ε₂."]}, "run_times": {"this_property": ["r²SCAN single point with independent-particle optics (12 atoms, 294 k-points, 147-point k-mesh for the optics, 148 bands, k·p interpolation between the k-points): 2.2 min on 4 vCPUs (AMD EPYC)."]}}